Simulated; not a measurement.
{"defect": "N in place of Si", "passivant": "H", "place": "7.3 Å into the Si from interface 1, Si(001) under SiO₂", "stack": "SiO₂ on Si(001) (model 3)", "series": ["H beside N on the Si site of Si in a stack of SiO₂ on Si(001) (model 3), by its depth at interface 1, Si(001) under SiO₂"], "model": "The clean cell has 208 atoms and is 10.9 × 10.9 Å in the plane. It repeats 18 Å of Si and 12 Å of amorphous SiO₂, with no vacuum. In the plane the Si has r²SCAN's lattice constant (a = 5.444 Å). The film is one small, fully bonded network of about 2.2 g/cm³, which stands in for the glass. The channel's atoms with one, two and three bonds to O number 2, 5 and 2 at interface 1, and 2, 5 and 0 at interface 2. The cell is one of 48 networks that were annealed by switching bonds under a model of springs, with six H atoms on chosen sorts of site. The learned potential PET-MAD relaxed the lowest, and r²SCAN chose among eight for a low energy, a clean gap, a small field in the channel and a usual density. The cell was aged until 47 anneals and pushes with PET-MAD proposed nothing that r²SCAN put 0.01 eV lower. r²SCAN then relaxed its atoms and its period. A real interface has many local structures, and this is only one. The disorder of so small a cell leaves a built-in field of about 0.5 V/nm in the film, in HSE06, which shifts its levels with depth.", "method": "Plane-wave PAW DFT in our DFT code, with waves that fade out about a cutoff of 510 eV and end at 561, the one k-point (¼, ¼, ¼) and 0.01 eV of Gaussian smearing. The meta-GGA r²SCAN and the screened hybrid HSE06 each relaxed all the atoms, at a fixed lattice. The learned potential PET-MAD, which knows no charge, relaxed 46 starts of the bare defect and 78 with the passivant, and proposed their forms. Rough neutral single points, and then the relaxed states' orbitals, suggested which charges could be stable with the Fermi level between about -0.3 and 1.4 eV on HSE06's scale below. No charge past ±4 was tried, nor past ±2 in a cell that differs from the clean one only by an O atom or an added H. r²SCAN relaxed the likeliest forms, and any that were built by rule, with the charge +1, 0 or −1 when bare and +2, +1, 0, −1 or −2 with the passivant. In each charge that the bare defect or the passivated one held, it also relaxed any new form among the lowest two that another learned potential found from those forms and 32 or more distortions. For the bare and the passivated defect that search had two rounds, whose starts and forms are counted together, repeats included. The second had more and other distortions, and handed up to twice as many forms to r²SCAN. HSE06 relaxed the lowest of them, and further starts. Each charge's lowest state was then solved again with a free spin and a search for lower electronic states. A charge counts only if it stays at the defect, and its periodic images are removed by this study's own solution of Komsa and Pasquarello's model for layered dielectrics. The single points are only of the charges that HSE06 holds. So small a cell can't show a shallow level. A layer's band edges are calculated apart, in the same functional on a k-mesh, and lined up by the potential at its inner atoms. They are the bulk material's, and lack a thin layer's confinement, though a monolayer's are those of the lone sheet. A crystal's have r²SCAN's shift from spin–orbit coupling, which nothing else has, and a glass's lie in the tails of its bands. No energy has vibrations or temperature.", "known_errors": "Against 10 measured activation energies of H₂'s reaction with dangling bonds and of the H's loss, with zero-point terms, HSE06 was 0.35 eV off on average (16% of their size). That missed our marks, but beat predicting no change between like cases. The others' mean misses were: HISS 0.36 eV (17%), r²SCAN 0.39 eV (18%). At the Si and Ge of a channel, its barriers counted from H₂ in the gas were on average 0.33 eV too low (21%), and its energies to free an H atom 0.48 eV too high (18%). Some of the measured barriers count from H₂ dissolved in the oxide, which could move that first error by 0.1 eV (6%) either way. Those are all in Si, SiGe, SiC or SiO₂, and no other material's, passivant's or step's energy was checked. r²SCAN's anharmonic X–H stretches were on average 2.6% from 12 measured ones, some of them on free surfaces. That failed our check, as it did no better between like cases than predicting no change. Against 10 measured levels of dangling bonds at Si and SiC under SiO₂, HSE06 was 0.58 eV off on average (28% of the gap). That failed our check, as it did no better between like cases than predicting no change. On Si its +1/0 levels were on average 0.31 eV too low (28%), and its 0/−1 levels 0.13 eV too high (12%). On SiC those of a C adatom over a second-layer C, which may not be the measured centre, were 2.01 eV too high (62%). Against 46 measured levels of main-group defects in bulk crystals, placed in the middle of such stacks' channels, HSE06 gave a value for 43, and was 0.13 eV off on average (7% of the gap). That missed our marks, but beat predicting no change between like cases. Against 24 measured levels of transition metals placed likewise, HSE06 was 0.18 eV off on average (13% of the gap). That passed our check. Against 9 measured levels in insulators, which are less surely assigned, HSE06 gave a value for 7, and was 0.54 eV off on average (8% of the insulator's calculated gap), mostly too low. That missed our marks, but beat predicting no change between like cases. Against 36 measured valence offsets at insulators, HSE06 was 0.73 eV off on average (36% of their size), mostly too low. That missed our marks, but beat predicting no change between like cases. HSE06's isotropic hyperfine couplings were a median of 22% from 9 measured ones. That missed our marks, but beat predicting no change between like cases. This stack's HSE06 barrier for holes from Si into amorphous SiO₂, as a mean over its interfaces, is 0.69 eV (15%) under the median of 4 laboratories' measurements. This stack's HSE06 barrier for electrons from the valence edge of Si into amorphous SiO₂, as a mean over its interfaces, is 0.55 eV (13%) under the median of 2 laboratories' measurements. A 4×4 k-mesh moved r²SCAN's formation energies of seven defects by up to 0.03 eV (about 1%) in a stack on Si that is 12 Å wide, and a Si vacancy's by 0.18 eV (about 5%) in one of 11 Å. The search for forms had one round unless the method says two, and it can miss a lower one, above all in a glass. After one round, a harder search put some charge over 0.1 eV lower in r²SCAN in 18 of 70 random defects, by 0.55 eV on average (19% of those formation energies) and up to 1.3. After two, a third round did so in 8 of 50 others, by 0.47 eV on average (23% of those formation energies) and up to 1.0. A state with fewer than two unpaired electrons had our DFT code's light search for lower electronic states, and its standard one lowered none of 180 such states. In 139 defects, VASP's r²SCAN levels on the same structures differed by 0.02 eV on average (0.8% of the first layer's HSE06 gap). In 73 cases drawn at random, a wider search from another seed found a passivated form over 0.1 eV lower in r²SCAN for 21, by up to 3.44 eV (74% of its binding energy). In 69 cases, VASP's r²SCAN binding energy on the same structures differed by 0.03 eV on average (0.5%).", "notes": ["In HSE06's charge 0 the passivant isn't bonded to N209, as it is in the rest. A level between the two sorts moves the passivant, which may have a barrier.", "The lone interstitial: In HSE06's charge +1 it brings the new bonds Si55–H209 and Si64–H209. In HSE06's charge −1 it brings the new bond Si64–H209.", "With the passivant: At a level outside the gap of Si, one of the two charges would in time give its carrier to those bands. It stays at the defect here, since this thin cell's gap is wider or its own atoms hold it."], "conventions": "Edges, levels and orbitals count from each functional's own valence edge of Si, where that layer comes nearest to the bare defect, though a lone interstitial inside that layer counts from the edge at its own place. A built-in field makes that edge vary with depth, which moves any energy that changes the charge. A binding energy is what it takes to remove the passivant, and a reaction energy is negative where passivation gives energy off. An energy at an edge or at mid-gap has the Fermi level there in Si, and each defect in its lowest held charge. Atoms keep their numbers in the clean stack, added ones follow those, and z runs across the layers. Each near atom is at its periodic image nearest the defect, so a bond may cross the cell's edge. An IAO charge is an atom's charge in our DFT code's intrinsic atomic orbitals.", "band_edges_eV": {"HSE06": {"Si": {"valence": 0.0, "conduction": 1.13}, "amorphous SiO₂": {"valence": -3.41, "conduction": 4.06}}, "HISS": {"Si": {"valence": 0.0, "conduction": 1.41}, "amorphous SiO₂": {"valence": -3.91, "conduction": 4.63}}, "TASK": {"Si": {"valence": 0.0, "conduction": 1.0}, "amorphous SiO₂": {"valence": -3.22, "conduction": 5.28}}, "r²SCAN": {"Si": {"valence": 0.0, "conduction": 0.76}, "amorphous SiO₂": {"valence": -2.83, "conduction": 3.53}}, "G₀W₀ from HSE06, in the bulk crystal, on HSE06's scale, with no like correction to the defect's levels": {"known_error": "G₀W₀'s edges aren't shown to be better than the hybrids'. It has no vertex terms or vibrations, its gap of Si is 1.41 eV, or 26% over the 1.12 measured at room temperature, and a start from r²SCAN made seven crystals' gaps 6 to 15% narrower.", "Si": {"valence": -0.55, "conduction": 0.86}}}, "binding_energy_eV": {"against a free H atom": {"with both in charge +1": {"HSE06": 2.27, "HISS": 2.37, "r²SCAN": 2.37}, "with both in charge 0": {"HSE06": 2.93, "HISS": 3.0, "r²SCAN": 2.95}, "at the valence edge": {"HSE06": 2.6, "HISS": 2.6, "r²SCAN": 2.93}, "at mid-gap": {"HSE06": 2.93, "HISS": 3.0, "r²SCAN": 2.95}, "at the conduction edge": {"HSE06": 2.67, "HISS": 2.79, "r²SCAN": 2.82}}, "against interstitial H, as found at one place 8.3 Å into the Si": {"at the valence edge, where HSE06 gives that the charge +1": {"HSE06": 1.22, "r²SCAN": 1.66}, "at mid-gap, where HSE06 gives that the charge +1": {"HSE06": 2.11, "r²SCAN": 2.06}, "at the conduction edge, where HSE06 gives that the charge −1": {"HSE06": 1.67, "r²SCAN": 1.88}}}, "reaction_energy_at_mid-gap_eV": {"exchanging atoms with H₂ molecules": {"HSE06": -0.67, "HISS": -0.74, "r²SCAN": -0.61}}, "effect on the gap of Si": {"bare, it has a deep level in the gap; with the passivant, it is neutral across the gap": ["HSE06", "HISS", "TASK", "r²SCAN"]}, "lowest_held_charges_as_the_Fermi_level_rises_through_that_gap": {"bare": {"HSE06": ["+1", "0", "−1"], "HISS": ["+1", "0", "−1"], "TASK": ["0", "−1"], "r²SCAN": ["+1", "0", "−1"]}, "passivated": {"HSE06": ["0"], "HISS": ["0"], "TASK": ["0"], "r²SCAN": ["0"]}}, "charge_transition_levels_eV": {"bare": {"+1/0": {"HSE06": 0.33, "HISS": 0.41, "TASK": -0.02, "r²SCAN": 0.02}, "0/−1": {"HSE06": 0.86, "HISS": 1.19, "TASK": 0.73, "r²SCAN": 0.63}}, "passivated": {"+1/0": {"HSE06": -0.33, "HISS": -0.22, "TASK": -0.8, "r²SCAN": -0.56}}}, "agreement_of_the_functionals": {"spread_of_the_binding_energy_at_mid-gap": "0.07 eV, or 2% of HSE06's binding energy", "all_give_the_reaction_with_the_elements_one_sign": true}, "bare_at_mid-gap_in_HSE06": [{"charge": "0", "net_spin_moment_mu_B": 1, "atoms": [{"atom": "N209", "bonds_angstrom": {"Si56": 1.823, "Si72": 1.832, "Si71": 1.837}, "bond_angles_degrees": [116.2, 118.1, 119.1], "iao_charge": -0.96}, {"atom": "Si55", "bonds_angstrom": {"Si61": 2.317, "Si46": 2.326, "Si47": 2.332}, "bond_angles_degrees": [112.0, 112.6, 112.7], "iao_charge": -0.02, "iao_charge_in_the_clean_stack": 0.0}], "new_bonds_angstrom": {"Si56–N209": 1.82, "Si71–N209": 1.84, "Si72–N209": 1.83}, "largest_move_of_a_host_atom_angstrom": {"within 5 Å": 0.41, "beyond": 0.19}, "hirshfeld_spins": {"Si55": 0.47}, "hyperfine_couplings_MHz": [{"atom": "Si55", "isotope": "Si-29", "isotropic": -253.8, "principal_values": [-379.9, -191.0, -190.5]}, {"atom": "Si50", "isotope": "Si-29", "isotropic": -31.6, "principal_values": [-39.3, -28.4, -27.1]}, {"atom": "N209", "isotope": "N-14", "isotropic": 34.1, "principal_values": [32.0, 32.0, 38.4]}, {"atom": "Si47", "isotope": "Si-29", "isotropic": 7.7, "principal_values": [5.0, 8.1, 9.9]}], "localised_orbitals": [{"eV": 1.09, "spin": "down", "filling": 0.0, "share_on_the_near_atoms": 0.51, "largest_shares": {"Si55": 0.28, "N209": 0.05}}], "included_correction_for_periodic_images_eV": 0.0}], "passivated_in_HSE06": [{"charge": "+1", "net_spin_moment_mu_B": 1, "atoms": [{"atom": "N209", "bonds_angstrom": {"H210": 1.047, "Si56": 1.957, "Si72": 1.961, "Si71": 1.979}, "bond_angles_degrees": [100.5, 101.3, 101.8, 114.7, 116.7, 117.6], "iao_charge": -0.78}, {"atom": "H210", "bonds_angstrom": {"N209": 1.047}, "iao_charge": 0.26}, {"atom": "Si55", "bonds_angstrom": {"Si61": 2.309, "Si46": 2.317, "Si47": 2.323}, "bond_angles_degrees": [115.2, 116.0, 116.2], "iao_charge": -0.07, "iao_charge_in_the_clean_stack": 0.0}], "new_bonds_angstrom": {"Si56–N209": 1.96, "Si71–N209": 1.98, "Si72–N209": 1.96, "N209–H210": 1.05}, "largest_move_of_a_host_atom_angstrom": {"within 5 Å": 0.38, "beyond": 0.16}, "hirshfeld_spins": {"Si55": 0.42, "H210": 0.06}, "hyperfine_couplings_MHz": [{"atom": "Si55", "isotope": "Si-29", "isotropic": -90.7, "principal_values": [-212.1, -30.1, -29.9]}, {"atom": "N209", "isotope": "N-14", "isotropic": 43.3, "principal_values": [40.6, 40.6, 48.7]}, {"atom": "H210", "isotope": "H-1", "isotropic": -18.9, "principal_values": [-38.5, -38.4, 20.3]}, {"atom": "Si47", "isotope": "Si-29", "isotropic": 9.1, "principal_values": [5.2, 10.1, 12.1]}], "localised_orbitals": [{"eV": 0.43, "spin": "down", "filling": 0.0, "share_on_the_near_atoms": 0.66, "largest_shares": {"Si55": 0.23, "H210": 0.13, "N209": 0.04}}], "included_correction_for_periodic_images_eV": 0.05}, {"charge": "0", "net_spin_moment_mu_B": 0, "atoms": [{"atom": "N209", "bonds_angstrom": {"Si56": 1.811, "Si72": 1.826, "Si71": 1.827}, "bond_angles_degrees": [117.8, 119.7, 120.9], "iao_charge": -0.97}, {"atom": "H210", "bonds_angstrom": {"Si55": 1.474}, "iao_charge": -0.07}], "new_bonds_angstrom": {"Si55–H210": 1.47, "Si56–N209": 1.81, "Si71–N209": 1.83, "Si72–N209": 1.83}, "largest_move_of_a_host_atom_angstrom": {"within 5 Å": 0.41, "beyond": 0.2}, "included_correction_for_periodic_images_eV": 0.0, "near_atoms_angstrom": {"N209": [0.6, -0.62, 0.51], "H210": [-0.6, 0.62, -0.51], "Si72": [1.4, 0.81, 1.33], "Si71": [-0.81, -1.42, 1.36], "Si56": [1.43, -1.43, -0.88], "Si55": [-1.42, 1.46, -1.39], "Si78": [0.08, 2.36, 2.61], "Si79": [-2.39, -0.1, 2.62], "Si63": [-2.42, -2.76, 0.11], "Si48": [0.14, -2.73, -2.47], "Si43": [2.75, -0.14, -2.46], "Si57": [2.78, 2.44, 0.12], "Si47": [-2.66, -0.06, -2.66], "Si46": [0.1, 2.69, -2.65], "Si61": [-2.69, 2.73, 0.07], "Si75": [2.87, -0.28, 2.79], "Si80": [0.25, -2.9, 2.87], "Si59": [2.91, -2.9, 0.16], "Si68": [-3.9, 1.26, 1.44]}}], "hydrogen's_vibrations_in_r²SCAN": {"charge": "0", "stretches_with_only_that_bond's_atoms_moving_per_cm": [{"bond": "Si55–H210", "length_angstrom": 1.474, "with_H": {"harmonic": 2242, "anharmonic_fundamental": 2141}, "with_D": {"harmonic": 1613, "anharmonic_fundamental": 1562}}], "harmonic_modes_of_its_H_with_all_other_atoms_held_per_cm": [573, 576, 2209], "their_zero_point_energy_eV": {"H": 0.208, "D": 0.147}}, "higher_forms_with_the_passivant": {"charge +1": {"r²SCAN": [{"eV_higher": 0.08, "net_spin_moment_mu_B": 1, "new_bonds_angstrom": {"Si55–N209": 1.98, "Si71–N209": 1.99, "Si72–N209": 1.97, "N209–H210": 1.05}}, {"eV_higher": 0.24, "net_spin_moment_mu_B": 1, "new_bonds_angstrom": {"Si55–N209": 2.0, "Si56–N209": 1.99, "Si72–N209": 1.96, "N209–H210": 1.05}}, {"eV_higher": 0.7, "net_spin_moment_mu_B": 1, "new_bonds_angstrom": {"Si55–N209": 2.01, "Si56–N209": 2.01, "Si72–N209": 1.96, "N209–H210": 1.03}}, {"eV_higher": 0.8, "net_spin_moment_mu_B": 1, "new_bonds_angstrom": {"Si56–N209": 1.85, "Si57–H210": 1.65, "Si71–N209": 1.84, "Si72–N209": 1.77, "Si72–H210": 1.62}, "broken_bonds_angstrom": {"Si57–Si72": 3.26}}]}, "charge 0": {"r²SCAN": [{"eV_higher": 0.13, "net_spin_moment_mu_B": 0, "new_bonds_angstrom": {"Si55–N209": 1.82, "Si56–H210": 1.47, "Si71–N209": 1.84, "Si72–N209": 1.83}}, {"eV_higher": 0.53, "net_spin_moment_mu_B": 0, "new_bonds_angstrom": {"Si56–N209": 1.93, "Si71–N209": 1.95, "Si72–N209": 1.94, "N209–H210": 1.13}}, {"eV_higher": 0.61, "net_spin_moment_mu_B": 0, "new_bonds_angstrom": {"Si55–N209": 1.93, "Si71–N209": 1.95, "Si72–N209": 1.94, "N209–H210": 1.12}}, {"eV_higher": 1.25, "net_spin_moment_mu_B": 0, "new_bonds_angstrom": {"Si55–N209": 1.98, "Si56–N209": 1.97, "Si72–N209": 1.95, "N209–H210": 1.03}}]}}, "run_times": ["r²SCAN relaxation in our DFT code, 84 runs (208 to 209 atoms): 37 to 818 s each on 16 vCPUs (AMD EPYC, AMD EPYC 9755, Intel Xeon, Intel Xeon 6975P-C, Intel Xeon Platinum 8259CL).", "search of the defect's forms with the learned potential PET-MAD, 6 runs (208 to 209 atoms): 206 to 458 s each on 16 vCPUs (Intel Xeon).", "r²SCAN single point with a search for lower states in our DFT code, 9 runs (208 to 209 atoms): 67 to 288 s each on 16 vCPUs (AMD EPYC, Intel Xeon).", "r²SCAN rough single points on the proposed forms in our DFT code, 13 runs (208 to 209 atoms): 41 to 250 s each on 16 vCPUs (AMD EPYC, Intel Xeon).", "relaxations with a learned potential, and not DFT, 16 runs (208 to 209 atoms): 3 to 12 s each on one shared H100.", "HSE06 relaxation in our DFT code (208 atoms): 17 s on one H200.", "HSE06 single point with a search for lower states in our DFT code (208 atoms): 27 s on one H200.", "HSE06 relaxation in our DFT code, 12 runs (208 to 209 atoms): 253 to 1,089 s each on 16 vCPUs (AMD EPYC, Intel Xeon, Intel Xeon 6975P-C, Intel Xeon Platinum 8488C).", "HSE06 single point with a search for lower states in our DFT code, 8 runs (208 to 209 atoms): 700 to 2,163 s each on 16 vCPUs (AMD EPYC, Intel Xeon).", "HISS single point with a search for lower states in our DFT code, 5 runs (208 to 209 atoms): 794 to 1,171 s each on 16 vCPUs (AMD EPYC, Intel Xeon).", "HISS single point with a search for lower states in our DFT code (208 atoms): 50 s on one H200.", "TASK single point with a search for lower states in our DFT code, 6 runs (208 to 209 atoms): 72 to 251 s each on 16 vCPUs (AMD EPYC, Intel Xeon).", "r²SCAN displacements of hydrogen in our DFT code (209 atoms): 229 s on 16 vCPUs (AMD EPYC)."]}